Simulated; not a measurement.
{"formula": "Ho", "space_group": "P6_3/mmc", "property": "the elastic constants, and the bulk, shear and Young's moduli", "method": {"name": "small strains, starting from the crystal as relaxed in BLYP", "program": "our DFT code", "run_in": "BLYP", "as_run": ["Our DFT code strained the relaxed crystal, in BLYP."], "in_general": "The cell is strained slightly along each independent direction, its atoms are relaxed, and the elastic constants are read from the stresses, in the ground state's own method and magnetic order. The moduli are Hill's means for a dense polycrystal at 0 K. They say how a perfect crystal gives at first, and nothing of when it yields or breaks. Our DFT code, VASP or ABINIT gives the forces and stresses, and our own scripts fit the constants to them. Outside our DFT code they also relax the atoms, and they correct VASP's stress for its cutoff.", "caveats": ["Our PAW files hold the 4f electrons of Ho in the core, as those of a trivalent ion, so its 4f moments and levels are left out unless a method treats that shell by name."]}, "notes": ["Our DFT code strained the relaxed crystal, in BLYP."], "structure": {"cell": {"a": 3.637, "c": 5.637}, "sites": [["Ho", "2c", "1/3", "2/3", 0.25]], "relaxed_in": "BLYP", "starting_structure": "a measured one from the Crystallography Open Database"}, "values": {"bulk_modulus_in_GPa": 41, "shear_modulus_in_GPa": 25, "Young's_modulus_in_GPa": 62}, "notes_on_the_results": {"notes": ["Elastic constants in GPa (atoms relaxed under strains of about 2%, x along a and y in the plane of a and b): C₁₁ = 71.6, C₁₂ = 21.5, C₁₃ = 25.1, C₃₃ = 80.4, C₄₄ = 24.9.", "A polycrystal, by Hill's mean: bulk modulus 40.6 GPa, shear modulus 25.1 GPa, Young's modulus 62.4 GPa, Poisson's ratio 0.24."]}, "run_times": {"this_calculation": ["Our DFT code, BLYP relaxation in a fixed cell for the elastic constants, 2 runs (2 atoms, 7,260 k-points, 1 step): 4 s each on 4 vCPUs (AMD EPYC).", "Our DFT code, BLYP relaxation in a fixed cell for the elastic constants, 2 runs (2 atoms, 7,260 k-points, 3 steps): 11 to 14 s each on 16 vCPUs (AMD EPYC).", "Together these used 7.2 vCPU-minutes."]}}